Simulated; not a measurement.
{"formula": "PdAg6Au5", "space_group": "Immm", "property": "orbital make-up of the electronic states", "method": {"name": "r²SCAN, with Löwdin's projections of the states", "program": "our DFT code", "known_error": "In our tests on 61 crystals, our DFT code and VASP agreed within 0.05 eV on a centre and 1 point on a share nine times in ten, but another choice of orbitals often changes a share by 10 to 60% of itself, and typically moves a centre by 0.1 eV, or by 0.3 for an early metal's d and 0.7 for a metal's p."}, "notes": ["Our DFT code projects the states on free atoms' orbitals, made orthogonal by Löwdin's method, and our own script averages over energy, so counts and shares are approximate.", "A shell's centre is the mean energy of the middle 80% of its filled states, over all its element's atoms, and its marks are the means around their 10% and 90% points. Its count includes its share of the bonds, so a formally empty shell has one too.", "Energies are from the Fermi level, and states are counted down to −12 eV. A shell may have gaps between its marks, so its centre is a mean and needn't be a level. Weight in a distant band can pull a mark far out, and the centre too.", "Densities of states are of both spins, and are converged to about 5%, except beside narrow peaks and in dips. Those at the Fermi level are averaged over about 0.1 eV, so beside a steep edge they take in its tail.", "These states are calculated without spin–orbit coupling, which would split Au 5d."], "caution": "Some of these results are doubtful; see the notes after them.", "values": {"filled_shells": {"Pd 4d": {"electrons_per_atom": 9.5, "centre_eV": -2.18, "lower_mark_eV": -4.7, "upper_mark_eV": -1.2}, "Ag 4d": {"electrons_per_atom": 9.9, "centre_eV": -4.57, "lower_mark_eV": -6.1, "upper_mark_eV": -2.9}, "Au 5d": {"electrons_per_atom": 9.8, "centre_eV": -4.3, "lower_mark_eV": -6.2, "upper_mark_eV": -2.5}}, "states_at_the_fermi_level_per_eV_per_atom": 0.22, "mean_states_per_eV_per_atom_in_ranges_from_the_fermi_level": {"−1.5 to 0 eV": 0.33, "−0.3 to 0 eV": 0.23, "0 to 0.3 eV": 0.23, "0 to 1.5 eV": 0.25}, "shares_at_the_fermi_level_percent": {"Au 5d": 10, "Ag 4d": 9, "Pd 4d": 8, "the rest": 73}, "states_at_the_fermi_level_per_eV_per_atom_of_its_element": {"Pd 4d": 0.21, "Ag 4d": 0.041, "Au 5d": 0.053}}, "structure": {"cell": {"a": 4.061, "b": 8.308, "c": 12.166}, "sites": [["Pd", "2a", 0, 0, 0], ["Ag", "4h", 0, 0.2533, 0.5], ["Ag", "8l", 0, 0.2481, 0.1657], ["Au", "2d", 0.5, 0, 0.5], ["Au", "4i", 0, 0, 0.3333], ["Au", "4j", 0.5, 0, 0.1647]], "relaxed_in": "r²SCAN", "starting_structure": "a calculated one from the Alexandria database"}, "ground_state": {"method": "r²SCAN", "program": "our DFT code", "energy_above_hull_meV_per_atom": 0, "magnetic_order": "none"}, "notes_on_the_results": {"notes": ["Within 1.5 eV of the Fermi level the density of states, per eV and atom and averaged over about 0.1 eV, is highest (0.93) at the lower end of that range. Within 1.5 eV of the Fermi level it is lowest (0.22) at −0.05 eV.", "The rest of the states lies in shells that aren't named, such as most elements' outer s, or in no orbital, as between the atoms. At the Fermi level it is so large that the named shells are a poor description. Most metals' empty p shells aren't projected on, so their neighbours' counts and shares take in part of that weight."]}, "run_times": {"this_property": ["Our DFT code, r²SCAN single point with density of states (12 atoms, 10×10×10 k-mesh, 18×18×18 k-mesh for the density of states): 1.7 min on 16 vCPUs (AMD EPYC)."]}}